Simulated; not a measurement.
{"formula": "Gd5Au2Sb", "space_group": "I4/mcm", "property": "surface energy and work function", "of": {"face": "(1 0 1)", "termination": "half a plane of Gd, with Gd at 0.12 Å and Au at 0.90 Å beneath it as cut"}, "method": {"name": "r²SCAN on a slab", "program": "dft", "known_error": "In our r²SCAN tests on four faces of Fe and Ni, work functions were 0.25 to 1.0 eV too low, and Fe's mean surface energy matched measurement; other magnets' are untested."}, "notes": ["The slab was started in the crystal's magnetic order, and no other was tried at the face.", "The surface stress is rough: in our test on one face of a metal, it went from 0.8 to 1.9 N/m with the mesh and the thickness.", "The moments are sizes, for each element's outermost atoms, however deep those lie. Each is within a sphere whose radius is about 0.4 of its atom's shortest bond, so a change in that bond at the face changes the value by that alone.", "The cut leaves half of one plane on each side, and a face that ends in a whole plane can have very different values.", "The cut breaks 18.9 Gd–Gd (3.54 to 3.91 Å), 9.5 Gd–Au (3.09 Å), 7.9 Gd–Sb (3.31 to 3.50 Å) and 1.6 Au–Au (2.93 Å) bonds per nm², for the two new faces together.", "The slab is bare and stoichiometric. A learned potential (PET-OMat, with Tb for Gd) chose its cut and starting positions, from which r²SCAN relaxed it. A reconstruction may have been missed, and no other thickness was tried.", "The values leave out spin–orbit coupling.", "The remaining notes are on the crystal's structure and ground state.", "r²SCAN can choose the wrong magnetic order in a metal."], "structure": {"cell": {"a": 7.901, "c": 13.987}, "sites": [["Gd", "4c", 0, 0, 0], ["Gd", "16l", 0.1624, 0.6624, 0.1447], ["Au", "8h", 0.3691, 0.8691, 0], ["Sb", "4a", 0, 0, 0.25]], "relaxed_in": "r²SCAN", "starting_structure": "a calculated one from the Open Quantum Materials Database", "slab": {"atoms": 64, "thickness_A": 13.8, "surface_cell": {"a": 8.95, "b": 14.32, "gamma": 97.9}}}, "values": {"surface_energy_J_per_m2": 1.06, "work_function_eV": 2.9, "tensile_surface_stress_averaged_over_directions_N_per_m": 0.7, "outer_atoms_move_out_from_slab_middle_A": {"Gd": -0.23}, "moment_within_spheres_of_topmost_atoms_μB": {"Gd": 7.5}, "their_moment_within_spheres_in_the_crystal_μB": {"Gd": 7.43}}, "ground_state": {"method": "r²SCAN", "program": "dft", "energy_above_hull_meV_per_atom": 12, "magnetic_order": "ferromagnetic"}, "notes_on_the_results": {"notes": ["Another cut of this face gives 1.07 J/m², as the mean of its two sides."]}, "run_times": {"this_property": ["The learned potential PET-OMat, first guess at the structure, which DFT may not use (16 atoms): 13 s on 4 vCPUs (AMD EPYC).", "The learned potential PET-OMat, screening and relaxations of candidate slabs, 3 runs (at most 96 atoms): from 66 s (1 face) to 3.4 min (13 faces) on 16 vCPUs (AMD EPYC), summing to 6.0 min.", "r²SCAN relaxation in a fixed cell, 6 runs (spin-polarised, cell with vacuum): from 2.2 min (32 atoms, 25 k-points, 5 steps) to 16 min (64 atoms, 15 k-points, 6 steps) on 16 vCPUs (Intel Xeon), summing to 48 min.", "r²SCAN single point, 11 runs (spin-polarised): from 1.7 min to 18 min (both of those: 32 atoms, 49 k-points, cell with vacuum) on 16 vCPUs, summing to 86 min.", "Together these used 37 vCPU-hours.", "These runs were for 6 cuts of its faces together."]}}